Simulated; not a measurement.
{"formula": "Cu2MgSiSe4", "space_group": "I-42m", "property": "surface energy and band edges", "of": {"face": "(0 0 1)", "termination": "half a plane of Cu, with 2 Se at 1.32 Å beneath it as cut"}, "method": {"name": "r²SCAN on a slab, with HSE06 for the band edges that are marked so", "program": "dft", "known_error": "In our tests on ten faces, ionisation energies were on average 0.4 eV off in HSE06 and 0.8 in r²SCAN, and up to 1.1 and 1.7 too low (MgO), and seven faces' affinities 0.3 and 0.4 eV off on average, and up to 0.9 and 1.2; the surface energy is untested."}, "notes": ["The cut leaves half of one plane on each side, and a face that ends in a whole plane can have very different values.", "The cut breaks 12.4 Cu–Se (2.41 Å) bonds per nm², for the two new faces together.", "The slab is bare and stoichiometric. A learned potential (PET-OMat) chose its cut and starting positions, from which r²SCAN relaxed it, with its middle held. A reconstruction may have been missed.", "The remaining notes are on the crystal's structure and ground state.", "r²SCAN puts Cu's and Ag's filled d levels too high, so such a compound's gap is typically 0.6 to 1.1 eV too narrow, and can close."], "caution": "Some of these results are doubtful; see the notes after them.", "structure": {"cell": {"a": 5.681, "c": 10.869}, "sites": [["Cu", "4d", 0, 0.5, 0.25], ["Mg", "2a", 0, 0, 0], ["Si", "2b", 0, 0, 0.5], ["Se", "8i", 0.228, 0.228, 0.3718]], "relaxed_in": "r²SCAN", "starting_structure": "a calculated one from the Open Quantum Materials Database", "slab": {"atoms": 32, "thickness_A": 21.7, "surface_cell": {"a": 5.68, "b": 5.68, "gamma": 90.0}}}, "values": {"surface_energy_J_per_m2": 0.33, "ionisation_energy_eV": 4.85, "electron_affinity_eV": 3.61, "ionisation_energy_hse06_eV": 5.42, "electron_affinity_hse06_eV": 3.41, "gap_at_face_eV": 1.24, "tensile_surface_stress_averaged_over_directions_N_per_m": 0.0, "outer_atoms_move_out_from_slab_middle_A": {"Cu": -1.14}}, "ground_state": {"method": "r²SCAN", "program": "dft", "energy_above_hull_meV_per_atom": 15, "magnetic_order": "none"}, "notes_on_the_results": {"notes": ["Relaxing moves Cu atoms by up to 1.1 Å, so the values are of a face that has rearranged, and may no longer end as it was cut."]}, "run_times": {"this_property": ["The learned potential PET-OMat, first guess at the structure, which DFT may not use (8 atoms): 9 s on 4 vCPUs (AMD EPYC).", "The learned potential PET-OMat, screening and relaxations of candidate slabs, 3 runs (at most 128 atoms): from 66 s (1 face) to 7.0 min (13 faces) on 16 vCPUs (AMD EPYC), summing to 11 min.", "r²SCAN relaxation in a fixed cell, 6 runs (cell with vacuum): from 21 s (32 atoms, 9 k-points, 2 steps) to 3.4 min (72 atoms, 8 k-points, 6 steps) on 16 vCPUs (Intel Xeon), summing to 7.8 min.", "r²SCAN single point, 8 runs: from 20 s (8 atoms, 80 k-points) to 2.3 min (32 atoms, 16 k-points, cell with vacuum) on 4 vCPUs (Intel Xeon), summing to 7.0 min.", "r²SCAN single point, 11 runs: from 23 s (48 atoms, 8 k-points, cell with vacuum) to 15 min (96 atoms, 30 k-points, cell with vacuum) on 16 vCPUs, summing to 28 min.", "r²SCAN single point with band energies, 3 runs (cell with vacuum): from 44 s (32 atoms, 16 k-points, bands at 28 k-points) to 7.5 min (72 atoms, 10 k-points, bands at 22 k-points) on 16 vCPUs (Intel Xeon), summing to 11 min.", "r²SCAN single point with band energies, 2 runs (8 atoms, bands at 1 k-point): 13 s (75 k-points) and 16 s (5×5×5 k-mesh) on 4 vCPUs (Intel Xeon).", "HSE06 single point with band energies (8 atoms, 5×5×5 k-mesh, bands at 2 k-points): 36 s on 16 vCPUs (AMD EPYC).", "HSE06 single point, 3 runs (cell with vacuum): from 73 s (24 atoms, 9 k-points) to 7.8 min (48 atoms, 6 k-points) on 16 vCPUs (Intel Xeon), summing to 12 min.", "Together these used 19 vCPU-hours.", "These runs were for 4 cuts of its faces together."]}}